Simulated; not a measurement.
{"formula": "Cu3P4S3Br3", "space_group": "Pnma", "property": "point defect", "of": {"defect": "Cl on Br's site", "site": ["Br", "8d", 0.1959, 0.0488, 0.836]}, "method": {"name": "DD-RSH-CAM supercell at one k-point, with the atoms held where r²SCAN left them after a search in PBEsol, and corrected for its size", "program": "VASP 6.6.1, with our DFT code for the band gap and the permittivities, and pydefect 0.10.1 for the correction"}, "notes": ["An electron that might trap itself beside it wasn't sought. Only the nearest neighbours are listed, so longer bonds may be left out.", "The remaining notes are on the crystal's structure and ground state.", "r²SCAN binds monovalent Cu in halides too weakly against divalent Cu and the metal, by 0.3 to 0.5 eV for each Cu atom in our tests against measurement. So it makes the real CuCl, CuBr and CuI unstable, and halides with less Cu too stable.", "r²SCAN puts Cu's and Ag's filled d levels too high, so such a compound's gap is typically 0.6 to 1.1 eV too narrow, and can close."], "structure": {"cell": {"a": 18.899, "b": 9.852, "c": 6.611}, "sites": [["Cu", "4c", 0.1335, 0.25, -0.0224], ["Cu", "8d", 0.1843, 0.0172, 0.4688], ["P", "4c", 0.0232, 0.25, 0.8982], ["P", "4c", 0.3508, 0.25, 0.5622], ["P", "8d", 0.1147, 0.6345, 0.3373], ["S", "4c", 0.4415, 0.25, 0.3818], ["S", "8d", 0.0086, 0.5856, 0.2837], ["Br", "4c", 0.1566, 0.25, 0.3414], ["Br", "8d", 0.1959, 0.0488, 0.836]], "relaxed_in": "r²SCAN", "starting_structure": "a calculated one from the Materials Project"}, "values": {"host_band_gap_eV": 3.67, "stable_charges": [0], "transition_levels": []}, "ground_state": {"method": "r²SCAN", "program": "our DFT code", "energy_above_hull_meV_per_atom": 14, "magnetic_order": "none"}, "notes_on_the_results": {"notes": ["Charges from +2 to −2 were calculated, in a supercell of 104 atoms whose images lie 11.9 Å apart. There, at one mean-value k-point, away from Γ, VASP relaxed 16 defect structures with PBEsol, and then, with r²SCAN, the best at each charge that the defect held. A relaxation stops, often at its first step in the second functional, once it is predicted to gain under 4 meV more in the first or 8 meV in the second, and that gain is counted. One that runs out of steps may have up to 50 meV left. The size correction (after Kumagai and Oba) uses a static permittivity of 5.8 to 7.4 by axis. Of two sites it is on the one that is lowest at a charge of 0, by 0.01 eV in PBEsol. Its other charges were started only there, and on another site its levels may differ.", "VASP then ran DD-RSH-CAM on one of the defect's structures and on the perfect cell, with the atoms held. Those are the states that were stable in r²SCAN or might become so, and the hybrid hasn't tested any other charge. The valence-band top is the perfect cell's highest level, moved by r²SCAN's step from its k-point to the true top, and the gap of 3.7 eV is DD-RSH-CAM's by our DFT code. DD-RSH-CAM's share of exact exchange falls from 100% at short range to 19% at long range, which is the inverse of the crystal's electronic permittivity, and is half way between at 0.4 Å. In our tests DD-RSH-CAM gives Cu₂O its measured gap, but makes those of CuCl, CuBr and CuI 0.5 to 0.8 eV too wide.", "The defect is neutral at every Fermi level, with no level found in the gap. No positive state was found to be stable in the gap. No negative state was found to be stable in the gap.", "Counting from the valence-band top, the study from r²SCAN's energies, in HSE06's gap of 2.7 eV, has no level in the gap.", "At a charge of 0, it has 3 Cu at 2.33 to 2.42 Å, where Br had 3 Cu at 2.46 to 2.51 Å."], "on_the_method": {"known_error": "This sort of defect wasn't checked systematically, but donors' levels deeper than 0.1 eV were 0.4 eV from measured ones on average, and anion vacancies' 0.2 eV."}}, "run_times": {"this_property": ["Our DFT code, r²SCAN DFPT permittivity and Born charges with their ground state (52 atoms, 12 k-points, further k-points of its own for the field's response): 3.5 min on 16 vCPUs (AMD EPYC).", "Our DFT code, RPA@r²SCAN dielectric matrix at one q-point with its ground state (52 atoms, 2 k-points, 5,135 empty bands, 100 eV screening cutoff): 11 min on 16 vCPUs (AMD EPYC).", "Our DFT code, DD-RSH-CAM single point (52 atoms, 4 k-points): 4.8 min on 32 vCPUs (Intel Xeon).", "Our DFT code, DD-RSH-CAM's screened stand-in single point with band energies (52 atoms, 4 k-points, bands at 1 k-point): 8.2 min on 32 vCPUs (Intel Xeon).", "Our DFT code, r²SCAN single point (52 atoms, 8 k-points): 27 s on 4 vCPUs (AMD EPYC).", "Our DFT code, HSE06 single point with band energies (52 atoms, 4 k-points, bands at 1 k-point): 3.5 min on 32 vCPUs (AMD EPYC).", "Our DFT code, r²SCAN single point with band energies (52 atoms, 30 k-points, bands at 4 k-points): 26 s on 16 vCPUs (AMD EPYC).", "Our DFT code, r²SCAN DFPT Γ-point phonons, permittivity and Born charges with their ground state (52 atoms, 12 k-points, further k-points of its own for the field's response): 5.8 min on 16 vCPUs (AMD EPYC).", "pydefect, finite-size charge corrections, 12 runs: 2 to 3 s each on 4 vCPUs, summing to 28 s.", "Its runs, timed or not, include those on the perfect crystal, and the semilocal search for the defect's structures."]}}